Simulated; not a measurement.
{"formula": "Ru4AgGa5", "space_group": "P4/mmm", "property": "plasma frequency and Fermi velocity", "method": {"name": "r²SCAN", "program": "The DFT code and BoltzTraP2 26.3.1", "known_error": "In our tests on 28 metals, its plasma frequencies missed the measured ones by 13% in the median and were mostly too high, most of all in the magnets Fe and FeSn, at 1.7 and 2.6 times the measured."}, "notes": ["BoltzTraP2 interpolated the bands from 891 irreducible k-points. The sums over the Fermi surface are at 300 K, without spin–orbit coupling. The plasma frequency is Drude's, unscreened. All electrons are taken to have one mean free path λ, which isn't calculated. Correlations that make electrons heavier are left out."], "structure": {"cell": {"a": 3.059, "c": 15.032}, "sites": [["Ru", "2g", 0, 0, 0.2028], ["Ru", "2g", 0, 0, 0.4018], ["Ag", "1a", 0, 0, 0], ["Ga", "1d", 0.5, 0.5, 0.5], ["Ga", "2h", 0.5, 0.5, 0.118], ["Ga", "2h", 0.5, 0.5, 0.3061]], "relaxed_in": "r²SCAN", "starting_structure": "a calculated one from the Alexandria database"}, "values": {"plasma_frequency_eV": 5.25, "rms_fermi_velocity_1e5_m_per_s": 4.78, "resistivity_times_mean_free_path_1e-16_ohm_m2": 10.9, "lowest_plasma_frequency_eV": 3.38, "highest_plasma_frequency_eV": 5.97, "resistivity_times_mean_free_path_along_best_axis_1e-16_ohm_m2": 8.35, "resistivity_times_mean_free_path_along_worst_axis_1e-16_ohm_m2": 27.7}, "ground_state": {"method": "r²SCAN", "program": "dft", "energy_above_hull_meV_per_atom": 74, "magnetic_order": "none"}, "notes_on_the_results": {"notes": ["The plasma frequency is 5.97 eV in the ab plane and 3.38 along c, with a root mean square of 5.25. On their own k-mesh, these sums have 0.65 states per eV and atom at the Fermi level.", "The resistivity times λ is 8.35 × 10⁻¹⁶ Ω m² in the ab plane and 27.7 along c, with a harmonic mean of 10.9."]}, "run_times": {"this_property": ["r²SCAN single point with band energies (10 atoms, 324 k-points, bands at 63 k-points): 18 s on 4 vCPUs (AMD EPYC).", "r²SCAN single point with band energies, 6 runs (10 atoms, 324 k-points): from 8 s (bands at 144 k-points) to 19 s (bands at 320 k-points) on 16 vCPUs (AMD EPYC), summing to 84 s.", "BoltzTraP2, band interpolation and Boltzmann transport, 4 runs (10 atoms): from 6 s (9 bands, 63 irreducible k-points) to 13 s (10 bands, 891 irreducible k-points) on 4 vCPUs (Intel Xeon), summing to 39 s.", "Together these used 26 vCPU-minutes."]}}